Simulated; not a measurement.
{"step": "Si–H + HF → Si–F + H₂", "site": "a dangling bond on Si, backed by three Si (a centre of the Pb family)", "place": "1.2 Å into the Si from interface 2, Si(001) under SiO₂", "stack": "SiO₂ on Si(001) (model 2)", "series": ["a molecule that takes the H off one passivated site (at H136, a dangling bond on Si, backed by three Si (a centre of the Pb family)) in a stack of SiO₂ on Si(001) (model 2), by the molecule", "the step X–H + HF → X–F + H₂ (X is the site's own atom), at the dangling bonds in a stack of SiO₂ on Si(001) (model 2)"], "model": "The clean cell has 257 atoms and is 12.2 × 12.2 Å in the plane. It repeats 18 Å of Si and 12 Å of amorphous SiO₂, with no vacuum. In the plane the Si has r²SCAN's lattice constant (a = 5.444 Å). The film is one small, fully bonded network of about 2.2 g/cm³, which stands in for the glass. The channel's atoms with one, two and three bonds to O number 5, 4 and 3 at interface 1, and 3, 4 and 5 at interface 2. The cell is one of 48 networks that were annealed by switching bonds under a model of springs, with six H atoms on chosen sorts of site. The learned potential PET-MAD relaxed the lowest, and r²SCAN chose among eight for a low energy, a clean gap, a small field in the channel and a usual density. The cell was aged until 47 anneals and pushes with PET-MAD proposed nothing that r²SCAN put 0.01 eV lower. r²SCAN then relaxed its atoms and its period. A real interface has many local structures, and this is only one.", "method": "Plane-wave PAW DFT in our DFT code, with waves that fade out about a cutoff of 510 eV and end at 561, the one k-point (¼, ¼, ¼) and 0.01 eV of Gaussian smearing. A model of springs sketched routes for this step, with its possible partners and the sides from which they meet. A learned potential followed those, and proposed 3 routes. The meta-GGA r²SCAN took a single point at each one's top, and relaxed the ends of the lowest 2, with all atoms free in a fixed lattice. It ran a climbing-image nudged elastic band of five inner images on 1 of them. The screened hybrid HSE06 then relaxed that route's ends and band again. The values in the double range-separated hybrid HISS are single points on HSE06's structures. The values in r²SCAN+rVV10 and the GGA RPBE are single points on r²SCAN's structures. The periodic images of each stage's fitted dipole are removed by this study's own model of layered dielectrics. Every functional's start, top and end were solved with a search for lower electronic states. This is one step at one site of one model, and another mechanism can be lower. The energies have no vibrations, tunnelling or temperature.", "known_errors": "Against 10 measured activation energies of H₂'s reaction with dangling bonds and of the H's loss, with zero-point terms, HSE06 was 0.35 eV off on average (16% of their size). That missed our marks, but beat predicting no change between like cases. The others' mean misses were: HISS 0.36 eV (17%), r²SCAN 0.39 eV (18%). At the Si and Ge of a channel, its barriers counted from H₂ in the gas were on average 0.33 eV too low (21%), and its energies to free an H atom 0.48 eV too high (18%). Some of the measured barriers count from H₂ dissolved in the oxide, which could move that first error by 0.1 eV (6%) either way. Those are all in Si, SiGe, SiC or SiO₂, and no other material's, passivant's or step's energy was checked. In 162 cases drawn at random, a wider search from another seed found a top over 0.1 eV lower in r²SCAN for 11, by up to 1.05 eV (65% of its barrier). In 124 cases, VASP's r²SCAN barrier on the same structures differed by 0.01 eV on average (0.9%). A site alone was relaxed once from the clean stack's structure, with no search for lower forms. ", "notes": ["In HSE06 the path passes a well of at least 0.23 eV, so it is more than one step, and only one of its tops was climbed.", "In r²SCAN another route's end, with the products placed otherwise, lies 0.16 eV under this one's, so the barrier from there is that much higher."], "conventions": "The reaction energy is the end's less the start's. Each is this route's own local minimum, with the reactants or the products side by side, and their lowest form can lie well under it. Atoms keep their numbers in the clean stack, but for added ones and the site's own H, which follow those, and z runs across the layers. Each near atom is given in one periodic image, so a bond may cross the cell's edge. An IAO charge is an atom's charge in our DFT code's intrinsic atomic orbitals.", "bonds_in_HSE06": {"broken": ["Si4–H258", "F259–H260"], "formed": ["Si4–F259", "H258–H260"]}, "barrier_eV": {"HSE06": 1.65, "HISS": 1.76, "r²SCAN": 1.57, "r²SCAN+rVV10": 1.57, "RPBE": 1.45}, "reverse_barrier_eV": {"HSE06": 1.88, "HISS": 2.03, "r²SCAN": 1.86, "r²SCAN+rVV10": 1.85, "RPBE": 1.72}, "reaction_energy_eV": {"HSE06": -0.23, "HISS": -0.27, "r²SCAN": -0.29, "r²SCAN+rVV10": -0.28, "RPBE": -0.27}, "eV over the neutral passivated site alone and HF in the gas": {"start": {"HSE06": 0.12, "HISS": 0.07, "r²SCAN": -0.09, "r²SCAN+rVV10": -0.25, "RPBE": 0.51}, "top": {"HSE06": 1.78, "HISS": 1.84, "r²SCAN": 1.48, "r²SCAN+rVV10": 1.32, "RPBE": 1.96}, "end": {"HSE06": -0.1, "HISS": -0.19, "r²SCAN": -0.38, "r²SCAN+rVV10": -0.53, "RPBE": 0.24}}, "eV over the neutral passivated site alone and H₂ in the gas": {"start": {"HSE06": 0.69, "HISS": 0.69, "r²SCAN": 0.71, "r²SCAN+rVV10": 0.61, "RPBE": 1.02}, "top": {"HSE06": 2.34, "HISS": 2.45, "r²SCAN": 2.28, "r²SCAN+rVV10": 2.18, "RPBE": 2.47}, "end": {"HSE06": 0.46, "HISS": 0.42, "r²SCAN": 0.42, "r²SCAN+rVV10": 0.33, "RPBE": 0.75}}, "reaction_energy_between_the_separated_parts_eV": {"HSE06": -0.57, "HISS": -0.62, "r²SCAN": -0.8, "r²SCAN+rVV10": -0.85, "RPBE": -0.51}, "agreement_of_the_functionals": {"spread_of_the_barrier": "0.31 eV, or 19% of HSE06's barrier", "all_give_the_reaction_energy_one_sign": true}, "paths": {"HSE06": {"distance_along_it_angstrom": [0.0, 0.67, 2.64, 4.49, 5.69, 7.72, 9.71], "uncorrected_energy_eV": [0.0, 0.25, 1.65, 0.79, 1.02, 0.48, -0.23], "lengths_angstrom": {"Si4–H258": [1.49, 1.49, 1.69, 2.2, 2.24, 2.3, 3.22], "Si4–F259": [2.91, 2.89, 2.06, 1.65, 1.66, 1.65, 1.63], "H258–H260": [2.46, 1.91, 0.88, 0.76, 0.75, 0.74, 0.74], "F259–H260": [0.96, 0.93, 1.36, 2.06, 2.03, 2.23, 2.5]}}, "r²SCAN": {"distance_along_it_angstrom": [0.0, 0.92, 1.86, 2.87, 4.18, 5.71, 7.0], "uncorrected_energy_eV": [0.0, 0.29, 0.49, 1.57, 0.75, -0.13, -0.29], "lengths_angstrom": {"Si4–H258": [1.48, 1.49, 1.51, 1.69, 2.13, 2.66, 3.25], "Si4–F259": [2.92, 2.87, 2.78, 2.08, 1.68, 1.64, 1.63], "H258–H260": [2.45, 1.77, 1.42, 0.87, 0.75, 0.74, 0.74], "F259–H260": [0.97, 0.93, 0.95, 1.38, 1.98, 2.24, 2.42]}}}, "hydrogen's_vibrations_in_r²SCAN": {"moving_atoms_with_all_others_held": ["H258", "H260"], "harmonic_modes_per_cm": {"start": [648, 727, 732, 1000, 2175, 3016], "top": ["442i", 218, 915, 1123, 1611, 2644], "end": [139, 266, 505, 510, 657, 4389]}, "zero_point_energy_to_add_eV": {"barrier": {"H": -0.111, "D": -0.078}, "reverse_barrier": {"H": 0.003, "D": 0.002}, "reaction_energy": {"H": -0.114, "D": -0.08}}}, "rates": {"about": "Estimates as (kT/h) exp(−barrier/kT), with any zero-point term above, and with no entropy or tunnelling. They are for atoms that already lie as at that end, so the supply of a reactant isn't in them. A barrier under 0.15 eV has none, nor has a path with no top between its ends, or an end that is held or that lies over a dip. The isotope ratio is from the harmonic partition functions of the modes above. An error of 0.1 eV is a factor of 18 at 125 °C, and of 6 at 400 °C.", "forward at 125 °C": {"log10_per_second": {"HSE06": -6.6, "HISS": -8.0, "r²SCAN": -5.5, "r²SCAN+rVV10": -5.5, "RPBE": -4.0}, "spread_in_decades": 4.0, "rate_over_that_with_D_for_every_moving_H": 2.6}, "forward at 400 °C": {"log10_per_second": {"HSE06": 1.6, "HISS": 0.8, "r²SCAN": 2.2, "r²SCAN+rVV10": 2.2, "RPBE": 3.1}, "spread_in_decades": 2.3, "rate_over_that_with_D_for_every_moving_H": 1.9}, "reverse at 125 °C": {"log10_per_second": {"HSE06": -10.9, "HISS": -12.8, "r²SCAN": -10.7, "r²SCAN+rVV10": -10.5, "RPBE": -8.9}, "spread_in_decades": 3.9, "rate_over_that_with_D_for_every_moving_H": 1.7}, "reverse at 400 °C": {"log10_per_second": {"HSE06": -1.0, "HISS": -2.1, "r²SCAN": -0.8, "r²SCAN+rVV10": -0.7, "RPBE": 0.2}, "spread_in_decades": 2.3, "rate_over_that_with_D_for_every_moving_H": 1.8}}, "electrons_in_HSE06": {"gap of Si, eV": 1.13, "start": {"iao_charges": {"H258": -0.1, "F259": -0.5, "H260": 0.44, "Si4": 0.03}}, "top": {"iao_charges": {"H258": -0.04, "F259": -0.61, "H260": 0.24, "Si4": 0.33}}, "end": {"iao_charges": {"H258": -0.05, "F259": -0.55, "H260": 0.06, "Si4": 0.5}}}, "ends_in_HSE06": {"start": [{"atom": "H258", "bonds_angstrom": {"Si4": 1.485}}, {"atom": "F259", "bonds_angstrom": {"H260": 0.96}}, {"atom": "H260", "bonds_angstrom": {"F259": 0.96}}, {"atom": "Si4", "bonds_angstrom": {"H258": 1.485, "Si135": 2.276, "Si15": 2.309, "Si17": 2.317}, "bond_angles_degrees": [100.6, 101.0, 104.2, 110.8, 119.2, 119.6]}], "end": [{"atom": "H258", "bonds_angstrom": {"H260": 0.744}}, {"atom": "F259", "bonds_angstrom": {"Si4": 1.626}}, {"atom": "H260", "bonds_angstrom": {"H258": 0.744}}, {"atom": "Si4", "bonds_angstrom": {"F259": 1.626, "Si135": 2.275, "Si15": 2.313, "Si17": 2.329}, "bond_angles_degrees": [101.8, 102.3, 103.2, 106.8, 118.6, 122.2]}]}, "near_atoms_in_HSE06_angstrom": {"start": {"H260": [-0.93, 0.25, -1.74], "H258": [0.24, -0.13, 0.4], "F259": [-0.15, 0.78, -1.94], "Si4": [1.6, 0.45, 0.36], "O181": [-1.33, -2.05, 0.26], "Si8": [-2.48, -0.93, -0.03], "Si13": [-2.23, 1.04, 1.39], "O199": [-2.21, -0.53, -1.63], "Si135": [2.44, 0.41, -1.75], "Si15": [1.39, 2.47, 1.46], "Si24": [-0.39, 1.71, 2.77], "Si17": [2.83, -1.25, 1.34], "O242": [2.08, -0.97, -2.53], "Si12": [-0.83, -2.91, 1.56], "Si23": [1.01, -1.97, 2.71], "H143": [-0.08, 1.0, -3.83], "O188": [2.18, 1.65, -2.76], "O205": [-0.61, 3.59, -1.02], "Si151": [0.75, 3.96, -0.24], "Si124": [-2.63, -0.99, -3.16], "O208": [-2.26, 2.48, -2.71], "Si165": [2.39, -2.57, -2.45], "O257": [0.96, -3.37, -2.48], "O195": [4.04, 0.46, -1.43], "O228": [-1.37, -1.57, -3.96], "O212": [-0.36, -4.37, 0.99], "O142": [-0.65, 1.31, -4.53], "Si173": [3.67, -2.74, -0.34], "Si160": [-2.16, 1.72, -4.12], "Si16": [3.96, -4.63, 1.07]}, "top, those over 0.1 Å from the start": {"H260": [0.0, 0.0, 0.0], "H258": [0.4, -0.54, 0.57], "F259": [-0.05, 1.1, -0.8], "Si4": [1.64, 0.56, 0.26], "H143": [0.1, 1.22, -3.62], "O188": [2.08, 1.62, -2.82], "O205": [-0.65, 3.77, -1.01], "O195": [4.05, 0.48, -1.55], "O142": [-0.54, 1.26, -4.33], "Si160": [-2.07, 1.69, -4.05]}, "end, those over 0.1 Å from the start": {"H260": [0.53, -2.39, -0.53], "H258": [1.12, -2.64, -0.14], "F259": [0.11, -0.01, 0.11], "O181": [-1.49, -2.12, 0.3], "H143": [0.2, 1.44, -3.62], "O188": [2.01, 1.69, -2.75], "O257": [1.02, -3.36, -2.62], "O195": [4.05, 0.59, -1.54], "O228": [-1.3, -1.66, -3.94], "O212": [-0.45, -4.39, 1.04], "O142": [-0.53, 1.2, -4.2], "Si160": [-2.05, 1.68, -4.02]}}, "run_times": ["r²SCAN relaxation in our DFT code (257 atoms): 65 s on 16 vCPUs (AMD EPYC).", "r²SCAN single point with a search for lower states in our DFT code, 5 runs (257 to 259 atoms): 113 to 351 s each on 16 vCPUs (AMD EPYC, Intel Xeon).", "sketches of the reaction's routes from a model of springs: 6 s on 2 vCPUs (AMD EPYC).", "searches for saddles and their ends with a learned potential, and not DFT (259 atoms): 114 s on one shared H100.", "r²SCAN single point in our DFT code, 3 runs (259 atoms): 37 to 73 s each on 16 vCPUs (AMD EPYC 9R45, Intel Xeon 6975P-C).", "r²SCAN relaxation of a reaction's end in our DFT code, 5 runs (257 to 259 atoms): 126 to 253 s each on 16 vCPUs (Intel Xeon).", "r²SCAN elastic band in our DFT code (259 atoms): 1,388 s on 16 vCPUs (Intel Xeon).", "HSE06 relaxation in our DFT code (257 atoms): 22 s on one H200.", "HSE06 single point with a search for lower states in our DFT code (257 atoms): 37 s on one H200.", "HSE06 relaxation of a reaction's end in our DFT code, 2 runs (259 atoms): 546 to 585 s each on 16 vCPUs (AMD EPYC, Intel Xeon).", "HSE06 elastic band in our DFT code (259 atoms): 3,698 s on 32 vCPUs (AMD EPYC).", "HSE06 single point with a search for lower states in our DFT code, 4 runs (257 to 259 atoms): 34 to 36 s each on one H100.", "HSE06 relaxation of a reaction's end in our DFT code (257 atoms): 14 s on one H100.", "HISS single point with a search for lower states in our DFT code, 4 runs (257 to 259 atoms): 49 to 51 s each on one H100.", "HISS single point with a search for lower states in our DFT code (257 atoms): 46 s on one H200.", "RPBE single point with a search for lower states in our DFT code, 5 runs (257 to 259 atoms): 91 to 159 s each on 16 vCPUs (AMD EPYC, Intel Xeon).", "r²SCAN+rVV10 single point with a search for lower states in our DFT code, 5 runs (257 to 259 atoms): 154 to 379 s each on 16 vCPUs (AMD EPYC, Intel Xeon).", "r²SCAN displacements of hydrogen in our DFT code, 3 runs (259 atoms): 460 to 936 s each on 16 vCPUs (Intel Xeon)."]}